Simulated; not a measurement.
{"formula": "Pd2IrTe2", "space_group": "Ibam", "property": "plasma frequency and Fermi velocity", "method": {"name": "r²SCAN", "program": "The DFT code and BoltzTraP2 26.3.1", "known_error": "In our tests on 28 metals, its plasma frequencies missed the measured ones by 13% in the median and were mostly too high, most of all in the magnets Fe and FeSn, at 1.7 and 2.6 times the measured."}, "notes": ["BoltzTraP2 interpolated the bands from 520 irreducible k-points. The sums over the Fermi surface are at 300 K, without spin–orbit coupling. The plasma frequency is Drude's, unscreened. All electrons are taken to have one mean free path λ, which isn't calculated. Correlations that make electrons heavier are left out."], "values": {"plasma_frequency_eV": 3.47, "rms_fermi_velocity_1e5_m_per_s": 5.45, "resistivity_times_mean_free_path_1e-16_ohm_m2": 23.6, "lowest_plasma_frequency_eV": 3.21, "highest_plasma_frequency_eV": 3.62, "resistivity_times_mean_free_path_along_best_axis_1e-16_ohm_m2": 20.6, "resistivity_times_mean_free_path_along_worst_axis_1e-16_ohm_m2": 26.1}, "structure": {"cell": {"a": 6.408, "b": 10.962, "c": 5.599}, "sites": [["Pd", "8j", 0.1388, 0.3913, 0], ["Ir", "4a", 0, 0, 0.25], ["Te", "8j", 0.2344, 0.1461, 0]], "relaxed_in": "r²SCAN", "starting_structure": "a calculated one from the Alexandria database"}, "ground_state": {"method": "r²SCAN", "program": "dft", "energy_above_hull_meV_per_atom": 75, "magnetic_order": "none"}, "notes_on_the_results": {"notes": ["The plasma frequency is 3.62 eV along c, 3.57 along b and 3.21 along a, with a root mean square of 3.47. On their own k-mesh, these sums have 0.31 states per eV and atom at the Fermi level.", "The resistivity times λ is 20.6 × 10⁻¹⁶ Ω m² along c, 24.8 along a and 26.1 along b, with a harmonic mean of 23.6."]}, "run_times": {"this_property": ["r²SCAN single point with band energies, 5 runs (10 atoms, 240 k-points): from 10 s (bands at 77 k-points) to 31 s (bands at 520 k-points) on 16 vCPUs (AMD EPYC), summing to 92 s.", "BoltzTraP2, band interpolation and Boltzmann transport, 3 runs (10 atoms): from 5 s (4 bands, 77 irreducible k-points) to 6 s (6 bands, 520 irreducible k-points) on 4 vCPUs (AMD EPYC), summing to 16 s.", "Together these used 26 vCPU-minutes."]}}